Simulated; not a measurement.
{"formula": "Bi2MgSnO6", "space_group": "P2_1/c", "property": "spin–orbit splittings at the band edges", "method": {"name": "r²SCAN with spin–orbit coupling", "program": "dft", "known_error": "In our tests on 11 semiconductors with no atom heavier than tellurium, r²SCAN's split-off energies were typically 5% under the measured ones (in Carrier and Wei, arXiv:cond-mat/0403409), while its gaps are usually too narrow, and its spin splittings have had only one test against measurement (Sakano et al., arXiv:1205.3005)."}, "notes": ["The bands, and so the gap, were made self-consistent with spin–orbit coupling, with no atom moved.", "The crystal has an inversion, which with time reversal keeps every level twofold, so no band's spins are split.", "Coordinates of k are in the reciprocal axes of the conventional cell.", "The remaining notes are on the crystal's structure and ground state.", "With spin–orbit coupling a gap in r²SCAN is usually too narrow, so it needn't be nearer the real one than the gap without."], "structure": {"cell": {"a": 5.509, "b": 5.831, "c": 9.649, "beta": 124.54}, "sites": [["Bi", "4e", 0.2411, 0.0447, 0.7501], ["Mg", "2a", 0, 0, 0], ["Sn", "2d", 0.5, 0, 0.5], ["O", "4e", 0.1373, 0.1877, 0.4504], ["O", "4e", 0.2681, 0.6962, 0.4483], ["O", "4e", 0.3621, 0.0341, 0.2512]], "relaxed_in": "r²SCAN", "starting_structure": "a calculated one from the Alexandria database"}, "values": {"r²SCAN_gap_without_the_coupling_eV": 3.38, "r²SCAN_gap_with_the_coupling_eV": 2.85, "valence_top_at": "near k = (0.08, 0.42, −0.08)", "conduction_bottom_at": "near k = (0.29, 0, 0.04)", "valence_spin_splitting_meV": 0, "valence_spin_splitting_coefficient_α_eV_Å": 0, "conduction_spin_splitting_meV": 0, "conduction_spin_splitting_coefficient_α_eV_Å": 0}, "ground_state": {"method": "r²SCAN", "program": "dft", "energy_above_hull_meV_per_atom": 41, "magnetic_order": "none"}, "notes_on_the_results": {"notes": ["Without the coupling, neither edge is a threefold level that lies clear of the other bands, so no split-off energy is given.", "The remaining notes are on the crystal's structure and ground state.", "Without spin–orbit coupling, a wide gap in r²SCAN of an oxide of Bi is typically within about 10% of the measured edge of absorption."]}, "run_times": {"this_property": ["r²SCAN+SOC single point with band energies (20 atoms, 36 k-points, with a search for the band edges over many further k-points): 14 s on 16 vCPUs (AMD EPYC)."]}}